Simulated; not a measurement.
{"formula": "KTl2NdI6", "space_group": "R3", "property": "refractive index and optical absorption", "method": {"name": "r²SCAN+rVV10 by independent particles, moved to HSE06's gap, without excitons, local fields, phonons or spin–orbit coupling", "program": "our DFT code", "known_error": "We have no test with 4f electrons held in the core, and in our tests on 54 other crystals with direct gaps over 1.2 eV, it missed the refractive index measured below the gap by 3% on average."}, "notes": ["If p, d or f levels of Tl and I form a band edge, spin–orbit coupling mixes them, which can shrink the spread between polarisations. The 4f electrons of Nd are held in the core, so every transition from or to them is missing, and the real crystal can absorb light below these onsets.", "The onsets share the error of HSE06's gap. In our tests on ten halides of Tl or Pb, HSE06 without spin–orbit coupling missed the measured gap by 0.3 eV on average, either way.", "In our tests on five halides of Tl or Pb, HSE06's gap with the coupling was 0.4 to 1.0 eV narrower than the measured one.", "The remaining notes are on the crystal's structure and ground state.", "Nd is calculated as trivalent, with its 4f electrons held in the core, so their moment and levels are left out. Its PAW file is pslibrary's, regenerated with an added f projector that was set by agreement with VASP.", "The gap in r²SCAN+rVV10 is usually too narrow, but the 4f levels that are left out, above all Pr's and Tb's, can really lie inside a wide gap, and make the real one narrower still.", "With spin–orbit coupling a gap in r²SCAN+rVV10 is usually too narrow, so it needn't be nearer the real one than the gap without.", "The ground state's values with spin–orbit coupling are our DFT code's without it, plus the changes that VASP finds in r²SCAN, since our DFT code can't add it with our PAW files that hold 4f electrons in the core."], "caution": "Some of these results are doubtful; see the notes after them.", "values": {"refractive_index_at_long_wavelengths": 2.05, "electronic_permittivity": 4.19, "refractive_index_at_589_nm": 2.15, "refractive_index_at_589_nm_by_polarisation": {"across c": 2.16, "along c": 2.11}, "birefringence_at_long_wavelengths": 0.039, "birefringence_at_589_nm": 0.051, "abbe_number": 14, "onset_of_direct_absorption_at_1_per_μm_eV": 3.78, "onset_above_band_gap_eV": 0.08, "onset_of_direct_absorption_at_10_per_μm_eV": 3.94, "direct_absorption_at_589_nm_per_μm": 0, "efficiency_of_an_ideal_solar_cell_0.5_μm_thick_by_direct_absorption_percent": 0.3}, "structure": {"cell": {"a": 8.646, "c": 21.439}, "sites": [["K", "3a", 0, 0, 0], ["Tl", "3a", 0, 0, 0.2027], ["Tl", "3a", 0, 0, 0.7193], ["Nd", "3a", 0, 0, 0.512], ["I", "9b", 0.0018, 0.7166, 0.6027], ["I", "9b", 0.0577, 0.3439, 0.1002]], "relaxed_in": "r²SCAN+rVV10", "starting_structure": "a calculated one from the Alexandria database"}, "ground_state": {"method": "r²SCAN+rVV10", "program": "our DFT code", "energy_above_hull_meV_per_atom": 66, "magnetic_order_without_4f_moments": "none"}, "notes_on_the_results": {"notes": ["Every transition is moved up by 0.47 eV, which makes the least direct gap 3.76 eV, as in HSE06. The band gap in HSE06 is 3.70 eV, and without phonons nothing is absorbed between the two.", "The transition across r²SCAN+rVV10's least direct gap, at Γ, is allowed: its Kane energy 2|p|²/m is 1.19 eV, as a mean over polarisations (1.8 across c and 0.00 along c). That is summed over the 2 transitions within about 0.03 eV of the lowest.", "Some polarisation reaches 1 per μm at 3.77 eV, and at 3.90 eV all of them do, a spread of 0.13 eV. By axis, it is first reached at 3.77 eV across c and 3.90 eV along c.", "Up to 11 eV, the mean ε₂, smoothed by 0.1 eV, has 5 peaks, of which the lowest in energy and the most prominent are 3.6 at 4.1 eV, 5.9 at 4.8 eV, 6.5 at 5.4 eV and 6.4 at 6.3 eV.", "Spin–orbit coupling, which is left out, narrows the least direct gap by an estimated 0.19 eV, and may move the onsets by as much.", "The remaining notes are on the crystal's structure and ground state.", "The ground state's band edges weren't searched for again with spin–orbit coupling, so its gap with that may be too wide."]}, "run_times": {"this_property": ["Our DFT code, HSE06 single point with band energies (10 atoms, 16 k-points, bands at 2 k-points): 1.9 min on 16 vCPUs (Intel Xeon).", "Our DFT code, r²SCAN+rVV10 single point with independent-particle optics (10 atoms, 50 k-points, 155 bands, k·p interpolation between the k-points): 2.1 min on 4 vCPUs (Intel Xeon).", "Our DFT code, r²SCAN+rVV10 single point with independent-particle optics (10 atoms, 50 k-points, 1 k-point for the optics, 34 empty bands): 71 s on 4 vCPUs (Intel Xeon).", "Together these used 43 vCPU-minutes."]}}